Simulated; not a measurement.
{"formula": "Be2Si2AsP3", "space_group": "C2", "property": "refractive index and optical absorption", "method": {"name": "r²SCAN by independent particles, moved to HSE06's gap, without excitons, local fields, phonons or spin–orbit coupling", "program": "dft", "known_error": "In our tests on 54 crystals with direct gaps over 1.2 eV, it missed the refractive index measured below the gap by 3% on average, while Abbe numbers were about a quarter too high, and absorption near the edge was often only half the measured."}, "notes": ["The onsets share the error of HSE06's gap. In our tests on 150 semiconductors to which it gave 1 to 4 eV, HSE06 missed the measured gap by 0.3 eV on average, and was up to about 1 eV too narrow in ionic ones.", "The remaining notes are on the crystal's structure and ground state.", "The gap in r²SCAN is typically 20 to 30% too narrow, by our tests."], "caution": "Some of these results are doubtful; see the notes after them.", "values": {"refractive_index_at_long_wavelengths": 2.95, "electronic_permittivity": 8.69, "refractive_index_at_589_nm": 3.18, "refractive_index_at_589_nm_by_polarisation": {"at 39° from c": 3.16, "along b": 3.17, "at 12° from a": 3.19}, "birefringence_at_long_wavelengths": 0.023, "birefringence_at_589_nm": 0.035, "abbe_number": null, "onset_of_direct_absorption_at_1_per_μm_eV": 3.04, "onset_above_band_gap_eV": 1.37, "onset_of_direct_absorption_at_10_per_μm_eV": 3.83, "direct_absorption_at_589_nm_per_μm": 0.028, "efficiency_of_an_ideal_solar_cell_0.5_μm_thick_by_direct_absorption_percent": 3.1}, "structure": {"cell": {"a": 11.519, "b": 5.168, "c": 5.173, "beta": 116.53}, "sites": [["Be", "4c", 0.128, 0, 0.8702], ["Si", "4c", 0.1268, 0.4868, 0.3824], ["As", "2a", 0, 0.761, 0], ["P", "2b", 0, 0.2283, 0.5], ["P", "4c", 0.25, 0.2424, 0.2379]], "relaxed_in": "r²SCAN", "starting_structure": "a calculated one from the Open Quantum Materials Database"}, "ground_state": {"method": "r²SCAN", "program": "dft", "energy_above_hull_meV_per_atom": 4, "magnetic_order": "none"}, "notes_on_the_results": {"notes": ["Every transition is moved up by 0.38 eV, which makes the least direct gap 1.79 eV, as in HSE06. The band gap in HSE06 is 1.68 eV, and without phonons nothing is absorbed between the two.", "The transition across r²SCAN's least direct gap, at Γ, is weak: its Kane energy 2|p|²/m is 0.03 eV, as a mean over polarisations. That is summed over the 3 transitions within about 0.03 eV of the lowest. The first transition at that point whose mean Kane energy is 1 eV or more lies 2.17 eV higher.", "Direct absorption that is under 1 per μm, but can still matter in a thick piece, begins at the least direct gap of 1.79 eV.", "Some polarisation reaches 1 per μm at 2.99 eV, and at 3.11 eV all of them do, a spread of 0.12 eV.", "Up to 9 eV, the mean ε₂, smoothed, has a peak of 23 at 5.2 eV.", "Light of 589 nm lies above the direct gap, so the index there is the real part of a complex one, which we haven't tested and which can change fast with the wavelength. The mean index rises by 0.1911 from 656 to 486 nm, for an Abbe number of 11.4, which doesn't count, since the crystal absorbs at or near those wavelengths.", "Sunlight (AM1.5G) offers 23.2 mA/cm² above the band gap of 1.68 eV, of which a film 500 nm thick on a mirror, with no reflection at its front, absorbs 2.5. With only the radiative loss of a perfect absorber with that gap, a film's efficiency would be 3.1%."]}, "run_times": {"this_property": ["HSE06 single point with band energies (8 atoms, 128 k-points, bands at 1 k-point): 57 s on 16 vCPUs (Intel Xeon).", "r²SCAN single point with independent-particle optics, 2 runs (8 atoms, 128 k-points): 13 s (1 k-point for the optics, 12 empty bands) and 4.8 min (29 empty bands) on 4 vCPUs.", "Together these used 35 vCPU-minutes."]}}